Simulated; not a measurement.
{"material": "amorphous SiO₂/largely crystalline HfO₂ with an oxide layer of Sr", "family": "dipole layers between amorphous silica and largely crystalline hafnia", "design": {"dopant": "Sr", "codopant": null, "share": 50}, "added_cations_1e14_per_cm2": {"Sr": 7.26}, "method": "Learned potentials made this structure. NEP89 quenched the two films, and PET-MAD relaxed them, and then, with every mass set to 25 u, melted the middle of the stack at 5000 K, held it at 3200 K for 4.5 ps, cooled it to 1400 K in 9 ps and then to 100 K, and relaxed it. r²SCAN at 500 eV (PAW, Γ point, dipole correction) then relaxed it for up to 12 steps, towards 0.12 eV/Å. Atoms tagged 0 stayed where the potentials put them, and those tagged 2 moved as one body. The undoped stacks' and crystalline oxides' values were calculated beforehand in the DFT code, with the same PAW files. A threshold shift is the vacuum step of a blank, which is the same stack with a layer of HfO₂, less this stack's.", "check_against_measurements": "This method missed its check: for six elements, differences between mean shifts were 0.32 V off, where 0.25 was allowed and predicting no change gives 0.44. That supports a large change's direction, and not its size. The other quantities are unchecked. Measured with Sr alone, in other stacks: the most negative of five caps of unknown dose (Kirsch et al., Applied Physics Letters, 2008), whose shifts were 0.25 to 0.6 V in size (Sivasubramani et al., VLSI Symposium 2007).", "limits": "There is no silicon channel, gate metal or fixed charge, and the layer was put at the interface by hand. The potentials have no explicit long-range electrostatics. PET-MAD's energies favour large dipoles more than r²SCAN's do, so it probably exaggerates differences between layers. The slab's free faces can set its gap. The melt's height is fixed by an assumed volume for each oxide, which the added thickness mostly repeats.", "note": "This is one small glass. Its step scatters from glass to glass by 0.6 to 1.2 V, depending on the layer, so only the mean of many is a prediction. A state's shares are as the DFT code divides it among the atoms, and another division would give other shares.", "zero_of_the_shifts": "The blank only adds HfO₂ to HfO₂, which should shift nothing, yet its vacuum step lies 0.26 ± 0.05 V from that of the stack with no layer, for an unknown cause. So the zero of these shifts is unsure by about that much, and those from the blank were mostly more negative than the measured ones.", "threshold_shift_of_all_cells_V": {"mean": -1.185, "standard_error": 0.085, "cells": 127, "mean_from_the_stack_with_no_layer": -0.909}, "r2SCAN": {"vacuum_step_hafnia_less_silica_eV": 0.939, "slab_gap_eV": 3.433, "highest_filled_state_shares": {"Si": 0.0, "O": 0.94, "Hf": 0.03, "Sr": 0.03}, "lowest_empty_state_shares": {"Si": 0.26, "O": 0.69, "Hf": 0.0, "Sr": 0.05}, "threshold_shift_V": -2.479, "largest_force_left_eV_per_angstrom": 0.358, "dopants": {"Sr": {"effective_coordination_number": 5.06, "oxygen_bond_angstrom": 2.51, "share_of_its_oxygens_on_Si": 0.34, "share_of_its_oxygens_on_Hf": 0.69}}, "Si_O_Si_bridges": 45, "oxygens_on_one_Si": 6, "O_O_bonds": 0}, "structure_from_the_learned_potentials": {"cell_angstrom": [10.5, 10.5, 30.0], "elements": "Si O Si O O O O Si Si Si O Si Si O O O O O Si O O O Si Si O O Si O O Si Si O Si O O O O O Si O O Si O O O O O Si Si O O O O Si Si O O O O O O Si Si O O O O Si O Si O O O Hf Hf O Hf Hf O Hf Hf O O O O O O O O O Hf Hf Hf O O O O O O O Hf Hf Hf Hf O O O O Hf O O O Hf O O Hf O O O O O Hf O O O O O Hf O O O O Hf O Hf Hf Hf Hf O O O O O Hf Sr O Sr O O Sr Sr O Sr O Sr O O Sr O Sr", "tags": "1111100100001101100111010101011000010011100001010010110000011100101110112221112112112111112221111212111212121111121222121121221211121111121112211111111111111111", "positions_angstrom": [[6.406, 6.892, 9.917], [0.43, 10.128, 12.398], [1.869, 4.254, 10.902], [4.403, 2.044, 12.861], [7.308, 0.385, 10.14], [4.228, 0.771, 6.282], [3.615, 0.023, 8.636], [0.053, 6.608, 10.457], [8.544, 1.323, 6.397], [1.654, 8.799, 6.902], [7.317, 7.693, 6.379], [6.32, 3.353, 6.434], [8.094, 5.812, 12.028], [7.652, 3.176, 10.032], [10.498, 6.438, 8.823], [6.682, 5.93, 11.181], [9.055, 6.69, 11.037], [3.289, 8.769, 6.733], [4.272, 9.977, 7.251], [6.438, 8.459, 10.352], [2.509, 2.507, 14.655], [7.868, 6.252, 13.514], [1.027, 1.058, 6.113], [6.133, 3.105, 9.45], [3.034, 5.487, 8.298], [5.246, 2.161, 10.412], [7.544, 6.204, 7.021], [0.934, 7.895, 10.945], [8.376, 9.32, 8.262], [5.585, 1.599, 11.901], [8.318, 2.813, 11.497], [3.107, 3.1, 7.408], [0.102, 6.146, 7.243], [7.594, 2.522, 5.849], [7.888, 10.376, 5.982], [9.719, 1.92, 11.465], [9.104, 5.886, 6.714], [1.35, 9.315, 8.443], [3.201, 3.064, 13.293], [9.874, 10.362, 9.97], [0.673, 5.286, 11.182], [2.081, 4.222, 7.943], [1.308, 1.248, 7.718], [0.946, 4.78, 6.936], [2.177, 1.953, 5.335], [2.101, 3.146, 12.047], [8.712, 1.345, 8.042], [6.945, 9.724, 11.261], [7.343, 9.203, 6.982], [6.665, 4.953, 6.441], [7.09, 2.098, 12.334], [1.139, 9.95, 5.855], [5.547, 10.444, 11.838], [4.072, 5.456, 9.524], [8.544, 0.18, 9.166], [5.803, 9.532, 7.373], [6.145, 2.661, 7.912], [0.892, 7.412, 6.593], [7.179, 6.339, 8.6], [8.653, 4.254, 12.132], [1.57, 3.661, 9.399], [0.176, 0.604, 11.139], [2.012, 0.276, 8.83], [4.918, 3.121, 5.597], [3.251, 5.128, 10.857], [10.025, 1.533, 5.753], [1.686, 0.716, 10.364], [1.056, 8.514, 12.518], [5.326, 4.494, 9.35], [3.613, 2.255, 6.108], [4.761, 6.918, 9.641], [8.023, 9.398, 12.295], [2.088, 9.711, 22.816], [9.094, 8.04, 23.947], [0.355, 5.603, 22.338], [0.485, 6.295, 20.434], [9.108, 2.686, 21.703], [9.121, 1.982, 17.052], [9.103, 4.614, 22.844], [5.182, 9.378, 17.13], [5.609, 8.049, 20.275], [7.345, 6.795, 24.075], [0.394, 1.333, 17.705], [7.346, 1.216, 21.544], [5.592, 1.648, 23.521], [4.174, 0.896, 17.613], [6.953, 9.336, 16.291], [8.88, 9.902, 18.694], [9.078, 1.849, 19.716], [5.501, 1.918, 19.793], [3.835, 0.312, 23.354], [7.336, 0.312, 23.365], [5.591, 8.048, 23.94], [2.074, 1.745, 19.842], [3.828, 3.692, 21.298], [10.054, 8.341, 16.082], [5.643, 4.528, 18.498], [3.846, 9.234, 24.657], [7.777, 6.453, 16.44], [9.095, 1.644, 23.537], [0.385, 0.454, 19.509], [3.11, 4.259, 15.761], [3.686, 0.379, 19.637], [3.855, 5.607, 22.337], [7.273, 6.524, 20.471], [2.094, 1.648, 23.519], [7.34, 9.148, 20.609], [2.083, 7.141, 22.14], [9.026, 8.059, 20.33], [3.849, 1.146, 21.56], [7.127, 1.728, 17.738], [5.322, 7.574, 18.252], [2.103, 2.687, 21.721], [5.605, 4.62, 22.834], [0.299, 9.024, 20.438], [0.334, 0.31, 23.364], [5.585, 7.14, 22.134], [3.844, 6.793, 24.077], [9.392, 3.902, 17.113], [0.34, 9.23, 24.665], [5.126, 3.369, 15.925], [7.351, 0.589, 19.568], [7.334, 9.233, 24.665], [3.65, 9.211, 16.004], [2.104, 4.618, 22.835], [0.345, 6.789, 24.084], [7.378, 3.742, 21.196], [7.36, 5.604, 22.336], [0.353, 3.678, 21.195], [9.338, 1.372, 15.287], [9.178, 7.118, 18.646], [5.593, 9.713, 22.805], [4.12, 5.84, 18.284], [2.071, 9.826, 18.865], [5.267, 2.696, 17.742], [8.471, 8.179, 17.109], [5.593, 2.736, 21.702], [2.09, 8.043, 23.945], [1.383, 5.161, 15.92], [3.953, 6.331, 20.345], [0.27, 1.126, 21.534], [9.097, 7.137, 22.139], [9.088, 9.707, 22.819], [1.998, 7.834, 20.086], [3.757, 8.908, 10.915], [3.765, 8.963, 20.544], [0.878, 4.633, 18.461], [4.052, 6.028, 16.226], [2.269, 6.828, 18.362], [2.009, 7.543, 15.656], [9.068, 9.766, 14.291], [2.608, 8.649, 12.841], [6.051, 5.496, 14.951], [3.755, 4.515, 13.74], [7.882, 5.077, 18.614], [0.233, 7.716, 13.6], [5.595, 9.934, 19.097], [9.7, 5.726, 15.057], [3.208, 3.918, 17.802], [2.157, 0.639, 16.215]]}, "structure_after_r2SCAN": {"cell_angstrom": [10.5, 10.5, 30.0], "elements": "Si O Si O O O O Si Si Si O Si Si O O O O O Si O O O Si Si O O Si O O Si Si O Si O O O O O Si O O Si O O O O O Si Si O O O O Si Si O O O O O O Si Si O O O O Si O Si O O O Hf Hf O Hf Hf O Hf Hf O O O O O O O O O Hf Hf Hf O O O O O O O Hf Hf Hf Hf O O O O Hf O O O Hf O O Hf O O O O O Hf O O O O O Hf O O O O Hf O Hf Hf Hf Hf O O O O O Hf Sr O Sr O O Sr Sr O Sr O Sr O O Sr O Sr", "tags": "1111100100001101100111010101011000010011100001010010110000011100101110112221112112112111112221111212111212121111121222121121221211121111121112211111111111111111", "positions_angstrom": [[6.438, 6.92, 9.941], [0.353, 10.185, 12.421], [1.894, 4.323, 10.918], [4.461, 2.263, 12.934], [7.309, 0.367, 10.142], [4.228, 0.771, 6.282], [3.615, 0.023, 8.636], [0.043, 6.651, 10.466], [8.544, 1.323, 6.397], [1.654, 8.799, 6.902], [7.317, 7.693, 6.379], [6.32, 3.353, 6.434], [8.096, 5.813, 12.015], [7.64, 3.167, 9.997], [10.498, 6.438, 8.823], [6.681, 5.912, 11.169], [9.029, 6.724, 11.006], [3.289, 8.769, 6.733], [4.272, 9.977, 7.251], [6.481, 8.46, 10.489], [2.648, 2.928, 14.768], [7.936, 6.218, 13.505], [1.027, 1.058, 6.113], [6.111, 3.115, 9.452], [3.034, 5.487, 8.298], [5.234, 2.192, 10.436], [7.544, 6.204, 7.021], [0.892, 7.948, 10.993], [8.376, 9.32, 8.262], [5.564, 1.685, 11.952], [8.32, 2.843, 11.457], [3.107, 3.1, 7.408], [0.102, 6.146, 7.243], [7.594, 2.522, 5.849], [7.888, 10.376, 5.982], [9.71, 1.923, 11.457], [9.104, 5.886, 6.714], [1.35, 9.315, 8.443], [3.266, 3.345, 13.34], [9.881, 10.367, 9.951], [0.672, 5.33, 11.175], [2.081, 4.222, 7.943], [1.308, 1.248, 7.718], [0.946, 4.78, 6.936], [2.177, 1.953, 5.335], [2.153, 3.238, 12.076], [8.712, 1.345, 8.042], [6.949, 9.79, 11.355], [7.343, 9.203, 6.982], [6.665, 4.953, 6.441], [7.122, 2.111, 12.327], [1.139, 9.95, 5.855], [5.517, 10.525, 11.867], [4.088, 5.506, 9.51], [8.544, 0.18, 9.166], [5.803, 9.532, 7.373], [6.145, 2.661, 7.912], [0.892, 7.412, 6.593], [7.179, 6.339, 8.6], [8.702, 4.279, 12.029], [1.601, 3.685, 9.419], [0.174, 0.611, 11.122], [2.012, 0.276, 8.83], [4.918, 3.121, 5.597], [3.241, 5.248, 10.835], [10.025, 1.533, 5.753], [1.681, 0.717, 10.362], [0.971, 8.572, 12.591], [5.307, 4.501, 9.332], [3.613, 2.255, 6.108], [4.803, 6.961, 9.6], [7.986, 9.605, 12.473], [2.393, 10.575, 22.726], [9.399, 8.903, 23.856], [0.66, 6.467, 22.248], [0.771, 7.176, 20.344], [9.404, 3.55, 21.624], [9.333, 2.778, 17.065], [9.409, 5.477, 22.753], [5.528, 10.194, 17.015], [5.907, 8.859, 20.162], [7.65, 7.658, 23.984], [0.625, 2.074, 17.599], [7.625, 2.102, 21.461], [5.898, 2.511, 23.43], [4.457, 1.632, 17.505], [7.316, 10.111, 16.143], [9.066, 10.728, 18.534], [9.374, 2.628, 19.642], [5.762, 2.767, 19.69], [4.14, 1.176, 23.263], [7.642, 1.175, 23.274], [5.897, 8.912, 23.849], [2.372, 2.588, 19.742], [4.13, 4.542, 21.222], [10.528, 9.775, 15.891], [6.057, 5.437, 18.05], [4.152, 10.098, 24.566], [8.43, 7.331, 16.257], [9.4, 2.507, 23.446], [0.696, 1.339, 19.464], [3.355, 4.862, 15.67], [3.994, 1.188, 19.55], [4.16, 6.47, 22.246], [7.598, 7.415, 20.364], [2.399, 2.511, 23.428], [7.624, 10.016, 20.562], [2.388, 8.004, 22.049], [9.298, 8.939, 20.228], [4.146, 1.992, 21.461], [7.357, 2.495, 17.662], [5.644, 8.364, 18.096], [2.405, 3.543, 21.65], [5.91, 5.484, 22.743], [0.566, 9.921, 20.368], [0.639, 1.173, 23.273], [5.89, 8.004, 22.044], [4.15, 7.656, 23.987], [9.67, 4.666, 17.266], [0.645, 10.093, 24.574], [5.349, 4.044, 15.777], [7.603, 1.407, 19.505], [7.639, 10.096, 24.575], [4.016, 9.798, 15.935], [2.409, 5.481, 22.745], [0.65, 7.652, 23.993], [7.678, 4.619, 21.086], [7.665, 6.468, 22.246], [0.653, 4.551, 21.084], [9.299, 2.601, 15.162], [9.582, 8.076, 18.505], [5.899, 10.576, 22.714], [4.401, 6.652, 18.157], [2.352, 10.645, 18.789], [5.508, 3.503, 17.637], [9.008, 9.128, 16.905], [5.897, 3.594, 21.63], [2.396, 8.907, 23.855], [1.613, 5.727, 15.941], [4.346, 7.113, 20.212], [0.589, 2.036, 21.467], [9.403, 8.0, 22.048], [9.393, 10.571, 22.729], [2.252, 8.702, 19.988], [3.762, 8.875, 11.042], [4.05, 9.769, 20.444], [1.224, 5.363, 18.477], [4.201, 6.693, 16.073], [2.565, 7.638, 18.284], [2.181, 8.127, 15.593], [8.987, 10.944, 14.217], [2.524, 8.819, 12.907], [6.433, 6.34, 15.324], [3.722, 4.866, 13.581], [8.236, 6.046, 18.532], [0.257, 7.688, 13.664], [5.879, 10.723, 19.017], [9.926, 5.699, 14.958], [3.577, 4.67, 17.778], [2.277, 1.026, 16.259]]}, "run_times": ["melt and quench of 2 cells with the learned potential PET-MAD, 64 runs (160 atoms): 2,060 to 5,392 s each on 4 vCPUs (AMD EPYC, Intel Xeon).", "r²SCAN relaxation, 127 runs (160 atoms): 83 to 706 s each on 16 vCPUs (AMD EPYC, Intel Xeon).", "HSE06 single point, 4 runs (160 atoms): 406 to 810 s each on 16 vCPUs (AMD EPYC, Intel Xeon)."]}